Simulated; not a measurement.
{"formula": "YMgCo", "space_group": "P-62m", "property": "magnetic ordering temperature, exchange couplings and magnons", "method": {"name": "r²SCAN linear response, with a classical Monte Carlo", "program": "The DFT code and UppASD 6.0.2"}, "notes": ["The spins are turned slightly, with all the electrons free to relax, and the energy is mapped on E = −Σ J e·e over pairs of unit vectors, so a positive J favours parallel spins.", "The model leaves out anisotropy, which can hold a collinear order against a small gain.", "The Curie–Weiss temperature is much rougher than an ordering temperature, and can have the wrong sign where couplings compete.", "A coupling's neighbours are the number of such pairs that an atom of its first site has, on average.", "An element's sites are numbered as they come in the structure.", "The remaining notes are on the crystal's structure and ground state.", "r²SCAN puts the magnetic metals Cr, Fe and Co too low in energy beside many of their compounds, so one that has been made can seem unstable, most of all where that element is among its competing phases.", "r²SCAN can give a metal moments that are too large, or that the real one lacks, and can choose the wrong order."], "caution": "Some of these results are doubtful; see the notes after them.", "structure": {"cell": {"a": 7.42, "c": 3.888}, "sites": [["Y", "3f", 0.4116, 0, 0], ["Mg", "3g", 0.7576, 0, 0.5], ["Co", "1a", 0, 0, 0], ["Co", "2d", "1/3", "2/3", 0.5]], "relaxed_in": "r²SCAN", "starting_structure": "a calculated one from the Alexandria database"}, "values": {"neel_temperature_K": null, "mean_field_temperature_K": null, "curie_weiss_temperature_K": 68, "model_keeps_the_order": false, "magnon_bandwidth_meV": null, "mean_spins_with_what_they_induce_μB": {"Co1": 1.11, "Co2": 1.37}, "chief_couplings": [{"pair": "Co1–Co1", "distance_Å": 3.89, "neighbours": 2, "spins": "parallel", "J_meV": 23.8}, {"pair": "Co1–Co1", "distance_Å": 7.78, "neighbours": 2, "spins": "parallel", "J_meV": -3.9}, {"pair": "Co2–Co2", "distance_Å": 3.89, "neighbours": 2, "spins": "parallel", "J_meV": 30.5}, {"pair": "Co2–Co2", "distance_Å": 4.28, "neighbours": 1, "spins": "parallel", "J_meV": 28.3}, {"pair": "Co2–Co2", "distance_Å": 4.28, "neighbours": 2, "spins": "opposed", "J_meV": -5.1}, {"pair": "Co2–Co2", "distance_Å": 5.78, "neighbours": 2, "spins": "parallel", "J_meV": 1.2}, {"pair": "Co2–Co2", "distance_Å": 5.78, "neighbours": 4, "spins": "opposed", "J_meV": 0.6}, {"pair": "Co2–Co2", "distance_Å": 7.78, "neighbours": 2, "spins": "parallel", "J_meV": 4.9}, {"pair": "Co1–Co2", "distance_Å": 4.7, "neighbours": 4, "spins": "opposed", "J_meV": -12.1}, {"pair": "Co1–Co2", "distance_Å": 4.7, "neighbours": 4, "spins": "opposed", "J_meV": -8.5}, {"pair": "Co1–Co2", "distance_Å": 4.7, "neighbours": 4, "spins": "parallel", "J_meV": -4.9}]}, "ground_state": {"method": "r²SCAN", "program": "dft", "energy_above_hull_meV_per_atom": 129, "magnetic_order": "antiferromagnetic"}, "notes_on_the_results": {"notes": ["In this calculation it is a metal. The moment on Y (0.23 μB) counts as induced, and not as a spin. Induced moments are by Hirshfeld's partitioning. The spins of Co2 are given the atoms' own moments, by Hirshfeld's partitioning, since the DFT code's figure for the moment that turns with each is much smaller, or of the other sign. The magnons depend on that choice, and are rough.", "All of one atom's couplings add up to: Co1 +125, Co2 +153 meV. In such a sum each counts as positive where it favours this order. The model fades them out between 12 and 24 Å, and each sum is of the faded ones, though the chief couplings are given whole. Pairs that the crystal's symmetry relates have different couplings in this order, which no Heisenberg model on a rigid lattice would give. One cause may be that the order strains the cell, so that the pairs' lengths differ from those listed by up to 0.13 Å. The couplings are therefore averaged for all but the magnons, and then add up to: Co1 +85.8, Co2 +86.6 meV. In the model, parallel spins lie 40 meV per spin above this order, with the structure held.", "Cooled in UppASD, the model ends in another collinear order, 25 meV per spin below this order. That gain is 36.8% of the cooled state's energy. In that state the Co2–Co2 pairs at 4.28 Å that are opposed in this order have a mean cosine of +1.00, and the Co1–Co2 pairs at 4.70 Å that are parallel in this order have a mean cosine of −1.00.", "In a classical Monte Carlo (UppASD) the cooled state orders at 385 K, against 529 K in mean field. Since that state isn't the collinear order that was calculated, neither of its temperatures is given as a value. Couplings from small turns may not hold so far from the calculated order, so they suggest only that turning some spins would lower it. Pairs with the small moments of Co1 carry 53% of the couplings. Such moments change their size as they turn, which the model leaves out, so the temperatures are rough.", "The response is on a k-mesh of 256 points, with a smearing of 0.1 eV.", "A metal's distant couplings converge slowly. In our test on 142 metals of up to 16 atoms, by the force theorem, a k-mesh 1.5 times as fine, with the couplings faded out by 36 Å, changed the mean-field temperature by a median 1%. It changed those stiffnesses and magnon speeds that we would give as values by a median 3%, and one in ten by over 14%, and it reversed the order's stability against small turns in 9 of the metals.", "The remaining notes are on the crystal's structure and ground state.", "Another structure of this formula, one from Alexandria in space group Cmcm, lies 115 meV per atom below the crystal.", "In its magnetic order, a distortion strains the crystal by up to 1.0% and shifts atoms by up to 0.10 Å, which is averaged out in the structure that is given."]}, "run_times": {"this_property": ["r²SCAN single point (18 atoms, 48 k-points, spin-polarised, light settings): 39 s on 4 vCPUs (Intel Xeon).", "r²SCAN single point with exchange couplings (18 atoms, 256 k-points, spin-polarised): 9.3 min on 60 vCPUs (Intel Xeon).", "UppASD, classical Heisenberg Monte Carlo temperature scan with the model's ground state and spin waves (6 spins and 2,808 couplings per cell, supercells of some thousands of spins): 11 min on 2 vCPUs (AMD EPYC).", "Together these used 9.8 vCPU-hours."]}}